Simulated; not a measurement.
{"formula": "HgInAlTe2Se2", "space_group": "P1", "property": "spin–orbit splittings at the band edges", "method": {"name": "r²SCAN with spin–orbit coupling", "program": "dft", "known_error": "In our tests on 11 semiconductors with no atom heavier than tellurium, r²SCAN's split-off energies were typically 5% under the measured ones (in Carrier and Wei, arXiv:cond-mat/0403409), while its gaps are usually too narrow, and its spin splittings have had only one test against measurement (Sakano et al., arXiv:1205.3005)."}, "notes": ["The bands, and so the gap, were made self-consistent with spin–orbit coupling, with no atom moved.", "Coordinates of k are in the reciprocal axes of the conventional cell.", "The remaining notes are on the crystal's structure and ground state.", "The gap in r²SCAN+rVV10 is typically 20 to 30% too narrow, by our tests.", "With spin–orbit coupling a gap in r²SCAN+rVV10 is usually too narrow, so it needn't be nearer the real one than the gap without."], "caution": "Some of these results are doubtful; see the notes after them.", "structure": {"cell": {"a": 5.911, "b": 6.021, "c": 7.205, "alpha": 113.62, "beta": 113.62, "gamma": 90.2}, "sites": [["Hg", "1a", 0, 0, 0], ["In", "1a", 0.2659, 0.7479, 0.4959], ["Al", "1a", 0.4945, 0.5206, 0.9917], ["Te", "1a", 0.0979, 0.1599, 0.7194], ["Te", "1a", 0.834, 0.3778, 0.2676], ["Se", "1a", 0.4127, 0.8757, 0.248], ["Se", "1a", 0.6249, 0.5919, 0.742]], "relaxed_in": "r²SCAN+rVV10", "starting_structure": "a calculated one from the Open Quantum Materials Database"}, "values": {"r²SCAN_gap_without_the_coupling_eV": 1.31, "r²SCAN_gap_with_the_coupling_eV": 1.19, "valence_top_at": "near k = (0, 0, 0.01)", "conduction_bottom_at": "near k = (0, 0, 0.01)", "valence_spin_splitting_meV": 9, "valence_spin_splitting_coefficient_α_eV_Å": 0.28, "conduction_spin_splitting_meV": 8, "conduction_spin_splitting_coefficient_α_eV_Å": 0.42}, "ground_state": {"method": "r²SCAN+rVV10", "program": "dft", "energy_above_hull_meV_per_atom": 48, "magnetic_order": "none"}, "notes_on_the_results": {"notes": ["Without the coupling, the valence edge at Γ has three levels within 409 meV. With it, the second pair of levels there lies 259 meV lower than the first, and the third 774 meV lower. The closest fit to one threefold level has a split-off energy of 578 meV. That doesn't count as a value, since levels so far apart may be unrelated, and fit by chance.", "Without the coupling, the conduction edge isn't a threefold level that lies clear of the other bands, so it gets no split-off energy.", "Spins at the valence edge: the band's two branches lie 8.5 meV apart. The edge lies 0.024 Å⁻¹ from Γ, where time reversal makes them meet, and under 1 meV higher than the band there. Near Γ they part by 2αk, with a linear coefficient α of 0.28 eV Å roughly along [1 −2 2], 0.13 roughly along [3 2 2], and 0.08 at right angles to both. The edge's offset is partly in a direction with less splitting, and parts the levels only as 0.016 Å⁻¹ would at the largest α. The spins mix Rashba's pattern with Dresselhaus's. Their component along any one axis makes up at most 85% of their squared length, with each direction of k weighted by its splitting squared. But the spin–orbit field that splits the branches keeps less to one axis than the spins do, since they follow it more fully along some axes than along others. The field's share, which is the largest α² over the sum of α² along α's three principal axes, is 78%, and counts as the overall share. Rashba's pattern makes up 63% of the spins' squared length, with the same weights.", "Spins at the conduction edge: the band's two branches lie 7.8 meV apart. The edge lies 0.011 Å⁻¹ from Γ, where time reversal makes them meet, and 1.2 meV lower than the band there. Near Γ they part by 2αk, with a linear coefficient α of 0.42 eV Å along [1 −1 3], 0.31 roughly along [3 3 2], and 0.06 at right angles to both. The spins mix Rashba's pattern with Dresselhaus's. Their component along any one axis makes up at most 65% of their squared length, with each direction of k weighted by its splitting squared. Rashba's pattern makes up 78% of the spins' squared length, with the same weights."]}, "run_times": {"this_property": ["r²SCAN single point, 2 runs (7 atoms): 15 s (48 k-points) and 46 s (180 k-points) on 4 vCPUs (Intel Xeon).", "r²SCAN single point with band energies (7 atoms, 48 k-points, bands at 196 k-points): 33 s on 16 vCPUs (Intel Xeon).", "r²SCAN single point with band energies (7 atoms, 48 k-points, bands at 7 k-points): 13 s on 4 vCPUs (Intel Xeon).", "r²SCAN+SOC single point with band energies (7 atoms, 48 k-points, with a search for the band edges over many further k-points): 71 s on 16 vCPUs (Intel Xeon).", "Together these used 33 vCPU-minutes."]}}